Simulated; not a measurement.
{"title": "Selective deposition: binding and first reactions of AlMe₃ [trimethylaluminium] on bare Ru(0001)", "notation": "A star marks what is bound to the surface. Me is methyl.", "series": [{"series": "Selective deposition: AlMe₃ [trimethylaluminium] on each surface", "what_changes": "the surface"}, {"series": "Selective deposition: each precursor on bare Ru(0001)", "what_changes": "the precursor"}], "method": {"slab": "The slab was cut from the bulk crystal, with 4 atomic layers. The lowest 2 are held at the bulk's places. For this record DFT relaxed all but the 32 held atoms of the slab's 64 (Ru₆₄), in a periodic cell of 10.79 by 10.79 Å at 120° (1.01 nm²) that is 25 Å high.", "dft": "Plane-wave PAW DFT, with a cutoff of 510 eV (around which the plane waves fade out), a 3×3 mesh of k-points shifted from Γ by 0.5 and 0.5 of a step, Gaussian smearing of 0.2 eV and a dipole correction. Each gas is one molecule in a box, at the same cutoff. Structures were converged on r²SCAN+rVV10's own forces, to 0.03 eV/Å unless a doubt says otherwise, by our optimiser, in which a learned potential only chooses the next point. Each energy is then a single point with a search for lower electronic states, magnetic ones included. The values in optB88-vdW, rev-vdW-DF2 and RPBE are such single points on r²SCAN+rVV10's structures, and not those methods' own minima or saddles. RPBE has no dispersion term, so can put a state that dispersion binds, as it does a large adsorbed molecule, far too high.", "search_for_poses": "Poses of the whole molecule were proposed by the learned potential PET-MAD-S 1.6.0 and another learned potential, from 240 starts and by brief heating. DFT relaxed 6 of the lowest. The bound state is the lowest that stayed whole, of those and of the reactions' own starts, and a lower one may exist.", "search_for_reactions": "The sorts of reaction were chosen by rule, from the molecule's groups and the face's sites. Each was searched with the potential PET-MAD (PET-MAD-S 1.6, learned from r²SCAN without spin), with D3(BJ) added, from many docked starts at a few sites of each kind and from the lowest poses, by climbing from half-made bonds and by driving them. DFT followed the likeliest paths of the likeliest sorts, going by their tops and by how firmly their products are held. A product is its own path's, and a lower one may lie at another site. A saddle has a negative curvature in DFT, and was followed down on both sides. No barrier was searched for between the gas, the bound state and a path's own start. A lower path, or another reaction altogether, may exist.", "warnings": "The optimiser's points go through the program's interface for dynamics, which can warn of a trajectory's energy whenever the search jumps to an unrelated structure. A real change of electronic state at a given structure shows against its single point, and is then listed as a doubt.", "states": "All of these are r²SCAN+rVV10's, unless a key names another method. An atom's number is its place in the cell, and a bonded neighbour is any atom within about 1.3 times the sum of the covalent radii, which at a saddle can be a mere contact. Energies count from the surface before the step, with any arriving gas far away. An imaginary wavenumber is from DFT's curvature along a direction that the optimiser's model gave, so its size is a lower limit. Bader's charges are left out where their basins were doubtful, and on a slab with covalent bonds between like atoms, where their signs can mislead. Löwdin's are on another scale, and are too positive by the electrons that their orbitals miss, as their mean shows. Where a molecule has no bound empty level, its LUMO is a state of its box. A d band's centre is taken from 10 eV below the Fermi level to 5 eV above. The dipole is the whole cell's, and is positive where its positive end is on top. Positions are those of the molecule and the atoms that hold it, with the vacuum along +z."}, "known_errors": ["This method's transition states missed our check against measurements: r²SCAN+rVV10 put 18 of 19, mostly of small molecules on silicon and metals, lower against the gas than experiments do, and was off by 0.38 eV on average (76% of their mean size, or 3.7 decades in a rate at 250 °C), and rev-vdW-DF2 by 0.30 eV (59%). A second check judged r²SCAN+rVV10's mean errors by pass marks that we fixed beforehand. Its measurements are mostly of small molecules, and its desorptions mostly of weakly bound ones, near 200 K. The 55 free-energy barriers to desorption from metals were 22% off, mostly too high, which passes, but is no better than guessing one value for all (rev-vdW-DF2 was 30% off, mostly too low, and misses). Without Au and Ag r²SCAN+rVV10's error is 32%, which would miss. The 31 on bare oxides and graphite were 18% off, which passes (rev-vdW-DF2 was 29% off, and misses). The 20 prefactors of desorption were 1.5 decades off, mostly too high, which only just passes, but is no better than guessing one value for all. The 16 free-energy barriers to a first reaction on metals were 26% off, mostly too low, which misses (rev-vdW-DF2 was 26% off, mostly too low, and misses). The 14 free-energy barriers to a layer's decomposition on metals were 51% off, mostly too high, which misses, and is no better than guessing one value for all (rev-vdW-DF2 was 50% off, and misses). The worst was four times too high, in a perfect layer that left its fragments no free site, and 3 more layers gave no value. The 10 chances that a precursor reacts at a collision were 4.2 decades off, too high in 8, which misses, and is no better than guessing one value for all (rev-vdW-DF2 was 4.0 decades off, too high in 8, and misses). About half of those references are our estimates from the dose that saturates a face, whereas the calculation is for its best site. The 12 chances that H₂ or CH₄ reacts at a collision with a metal were 1.6 decades off, too high in 12, which passes (rev-vdW-DF2 was 1.0 decades off, too high in 10, and passes). The 43 full layers' densities were 27% off, which misses. On metals the outcome was right for 42 of 43 molecules that react on heating, and 18 of 27 that leave whole, which misses. Another 5 of its slowest cases hadn't ended. No rate was checked for a precursor of Mo, Ru or Hf, on a native oxide, or for any precursor on a layer.", "In r²SCAN+rVV10, 39 bound states moved by 0.02 eV on average (1% of the binding), and by 0.2 eV at most. The tops of 34 fastest reactions moved by 0.11 eV (11% of the barrier): four were lower by 0.1 to 0.5 eV, and three were higher, the worst by 0.8 and 1.2 eV. Once a slower reaction's top fell by 0.5 eV, which made it the fastest. Both searches share their potentials and their rules for sites, so they can miss the same path.", "Outside the rates, energies are electronic ones, extrapolated to no smearing, with no zero-point, thermal or entropy terms and no spin–orbit coupling. They hold for this slab and coverage, and the slab's size wasn't varied for this case.", "The face is one ideal slab, without steps, defects or impurities other than any that its description names, and it carries one such molecule in each cell.", "These are calculated steps on ideal slabs, and no forecast of whether or where a film grows, even where the methods agree. A rule that we built on such steps called 22 of 50 published cases of selective deposition rightly (44%), where always saying “no selectivity” gets 25."], "binding": {"value": {"quantity": "adsorption energy, which is negative where it binds. With its sign turned it's the barrier to desorption, if none lies in the way of adsorption", "eV": {"r²SCAN+rVV10": -2.29, "optB88-vdW": -1.68, "rev-vdW-DF2": -1.81, "RPBE": -0.29}, "agreement": "The slab's 3 methods with dispersion agree on the sign, and span 0.61 eV, or 27% of r²SCAN+rVV10's value. RPBE, without dispersion, has the same sign as r²SCAN+rVV10."}, "relaxed_poses_above_the_lowest_in_r²SCAN+rVV10_eV": "0.00 (it reacted), 0.17 (it reacted), 0.48, 0.49, 0.52, 0.52. These are the relaxations' own energies, before any search for a lower magnetic state.", "held_by": "3 bonds between its Al and the face's Ru and 3 bonds between its C and the face's Ru", "shortest_distances_Å": {"its Al to the face's Ru": 2.47, "its C to the face's Ru": 2.33}, "its_most_stretched_bond": "Al–C, by 8%", "states": {"the surface alone": {"bonded_neighbours_Å": {"Ru49": "9 Ru at 2.57 to 2.70", "Ru64": "9 Ru at 2.57 to 2.70"}, "bader_charges_e": {"Ru49": -0.06, "Ru64": -0.06}, "work_function_eV": 5.15, "d_band_centres_from_the_fermi_level_eV": {"Ru49": -1.65, "Ru64": -1.65}, "dipole_e_Å": 0.02}, "the free molecule": {"bonded_neighbours_Å": {"Al65": "C66 1.95, C70 1.95, C74 1.95"}, "bader_charges_e": {"Al65": 2.35}, "homo_lumo_gap_eV": {"r²SCAN+rVV10": 5.74}}, "the bound molecule": {"bonded_neighbours_Å": {"Ru49": "Al65 2.51, C66 2.53, 9 Ru at 2.61 to 2.86", "Ru64": "C74 2.33, Al65 2.47, 9 Ru at 2.62 to 2.86", "Al65": "C70 2.00, C66 2.01, C74 2.11, H77 2.01, Ru64 2.47, Ru49 2.51, Ru52 2.51"}, "bader_charges_e": {"Ru49": -0.15, "Ru64": -0.17, "Al65": 2.34, "sum over the atoms from the gas": 0.41}, "work_function_eV": 4.1, "dipole_e_Å": 0.59}}, "vibrations": {"method": "r²SCAN+rVV10, harmonic, with imaginary wavenumbers written as negative", "moving_atoms": "C3H9Al", "zero_point_energy_less_the_reactants_eV": 0.01, "wavenumbers_per_cm": [3101, 3087, 3084, 3033, 3007, 3005, 2823, 2814, 2777, 1454, 1406, 1399, 1389, 1378, 1362, 1258, 1198, 1189, 678, 671, 664, 630, 586, 564, 520, 456, 376, 262, 250, 248, 231, 212, 201, 191, 181, 116, 108, 100, 93]}, "positions_Å": "Ru49 1.34 0.87 12.38; Ru52 2.77 -1.60 12.37; Ru64 -0.09 -1.60 12.39; Al65 1.32 -0.79 14.25; C66 1.21 1.11 14.89; H67 1.26 2.06 14.32; H68 2.06 1.18 15.58; H69 0.27 1.18 15.44; C70 2.91 -1.83 14.90; H71 3.75 -2.26 14.31; H72 2.50 -2.69 15.44; H73 3.40 -1.14 15.59; C74 -0.47 -1.82 14.68; H75 -1.45 -1.37 14.80; H76 -0.54 -2.90 14.81; H77 0.05 -1.51 15.63"}, "reactions": [{"sort": "scission of its Al–Me bond", "equation": "AlMe₃ → AlCH₃* + CH₃* + CH₃*, in which further bonds part too", "reacting_bonds": {"where_the_path's_search_began": "over one Ru atom", "bonds_to_break": ["Al65–C66"], "pairs_that_the_search_drew_together": ["Al65–Ru55", "C66–Ru55"]}, "outcome": "No barrier was found along this path. DFT followed it downhill to the reacted state. It starts 0.27 eV below the reactants apart, with the gas's nearest atom 4.2 Å from one of the surface's. The product has a lower form, which a learned potential found and DFT relaxed, and the way to it wasn't calculated. The reaction energy is that form's.", "doubts": ["Some of these results are doubtful; see the notes after them."], "values": [{"quantity": "reaction energy with all the products on the surface, from the reactants apart", "eV": {"r²SCAN+rVV10": -3.35, "optB88-vdW": -2.66, "rev-vdW-DF2": -2.96, "RPBE": -1.4}, "agreement": "The slab's 3 methods with dispersion agree on the sign, and span 0.69 eV, or 21% of r²SCAN+rVV10's value. RPBE, without dispersion, has the same sign as r²SCAN+rVV10."}], "states": [{"state": "the path's start", "is": "no minimum, but the point from which DFT's free relaxation began, as the potential's search placed it", "energy_eV": -0.27, "lengths_Å": {"Al65–C66": 1.96, "Al65–Ru55": 5.13, "C66–Ru55": 4.72}}, {"state": "the path's end", "is": "a minimum", "energy_eV": -2.74, "lengths_Å": {"Al65–C66": 2.95, "Al65–Ru55": 2.59, "C66–Ru55": 2.18}, "bonded_neighbours_Å": {"Ru55": "C66 2.18, Al65 2.59, 9 Ru at 2.61 to 2.81", "Al65": "C70 1.95, Ru59 2.42, Ru55 2.59, Ru54 2.59", "C66": "H69 1.10, H67 1.10, H68 1.16, Ru55 2.18, Ru51 2.35"}, "bader_charges_e": {"Ru55": -0.18, "Al65": 1.97, "C66": -0.33, "sum over the atoms from the gas": 0.55}, "work_function_eV": 4.38, "dipole_e_Å": 0.44, "other_bonds_since_the_reactants": "Ru49–C74, Ru49–H76, Ru51–C66, Ru51–H68, Ru54–Al65, Ru54–C74 and Ru59–Al65 formed, and Al65–C74 parted"}, {"state": "the settled product", "bonded_neighbours_Å": {"Ru55": "C66 2.28, 9 Ru at 2.60 to 2.75", "Al65": "C70 1.95, Ru59 2.53, Ru63 2.54, Ru64 2.55", "C66": "H69 1.11, H67 1.12, H68 1.12, Ru55 2.28, Ru56 2.28, Ru51 2.29"}, "bader_charges_e": {"Ru55": 0.07, "Al65": 1.92, "C66": -0.43}, "work_function_eV": 4.36, "dipole_e_Å": 0.46}], "positions_Å": {"the settled product": "Ru49 1.35 0.80 12.33; Ru50 0.01 3.08 12.31; Ru51 -1.35 5.46 12.33; Ru54 2.68 3.11 12.32; Ru55 1.35 5.48 12.33; Ru56 -0.01 7.78 12.34; Ru59 4.00 5.43 12.31; Ru63 6.78 5.42 12.32; Ru64 5.39 7.83 12.32; Al65 5.39 6.21 14.29; C66 0.01 6.23 14.02; H67 0.90 5.72 14.45; H68 -0.89 5.71 14.44; H69 0.00 7.25 14.46; C70 5.38 6.21 16.24; H71 4.37 6.37 16.62; H72 6.02 7.00 16.63; H73 5.75 5.26 16.63; C74 1.34 2.33 14.02; H75 0.44 2.84 14.43; H76 1.34 1.31 14.47; H77 2.22 2.86 14.45"}, "notes_on_the_results": {"doubts": ["By the path's end, Ru49–C74, Ru54–Al65, Ru54–C74 and Ru59–Al65 formed, and Al65–C74 parted too. The energies include that."]}}, {"sort": "scission of one of its C–H bonds", "equation": "AlMe₃ → C₃H₈Al* + H*, by C–H scission", "reacting_bonds": {"where_the_path's_search_began": "at a C bonded to one Al and three H, over one Ru atom", "bonds_to_break": ["C70–H71"], "pairs_that_the_search_drew_together": ["H71–Ru53", "C70–Ru53"]}, "outcome": "Two saddles were found on the path.", "doubts": ["Some of these results are doubtful; see the notes after them."], "values": [{"quantity": "barrier, from the bound molecule to the highest saddle", "eV": {"r²SCAN+rVV10": 0.58, "optB88-vdW": 0.58, "rev-vdW-DF2": 0.52, "RPBE": 0.66}, "agreement": "The slab's 3 methods with dispersion span 0.06 eV, or 10% of r²SCAN+rVV10's value."}, {"quantity": "energy of the highest saddle, from the reactants apart", "eV": {"r²SCAN+rVV10": -1.72, "optB88-vdW": -1.1, "rev-vdW-DF2": -1.29, "RPBE": 0.37}, "agreement": "The slab's 3 methods with dispersion agree on the sign, and span 0.62 eV, or 36% of r²SCAN+rVV10's value. RPBE, without dispersion, has the opposite sign to r²SCAN+rVV10."}, {"quantity": "reaction energy with all the products on the surface, from the reactants apart", "eV": {"r²SCAN+rVV10": -3.08, "optB88-vdW": -2.37, "rev-vdW-DF2": -2.65, "RPBE": -1.1}, "agreement": "The slab's 3 methods with dispersion agree on the sign, and span 0.71 eV, or 23% of r²SCAN+rVV10's value. RPBE, without dispersion, has the same sign as r²SCAN+rVV10."}], "notes": ["Where two minima follow each other on the path, the saddle between them wasn't located. They can differ in conformation or in bonding.", "In the potential, 2 of the 29 paths that were found reached the product with no saddle."], "states": [{"state": "saddle 2", "is": "a saddle", "energy_eV": -1.72, "lengths_Å": {"C70–H71": 2.19, "H71–Ru53": 2.17, "C70–Ru53": 2.25}, "imaginary_wavenumber_per_cm": 538, "bonded_neighbours_Å": {"Ru53": "C70 2.25, Al65 2.61, 9 Ru at 2.63 to 2.83", "C70": "H72 1.09, H73 1.09, Al65 1.91, Ru53 2.25", "H71": "Ru58 1.78, Ru54 1.79"}, "bader_charges_e": {"Ru53": 0.04, "C70": -0.92, "H71": -0.21, "sum over the atoms from the gas": -0.03}, "loewdin_charges_e": {"Ru53": 0.26, "C70": -0.78, "H71": -0.13, "mean of all atoms": 0.12}, "work_function_eV": 4.37, "dipole_e_Å": 0.44, "other_bonds_since_the_reactants": "Ru52–Al65, Ru52–C66, Ru53–Al65, Ru54–H71, Ru56–Al65, Ru56–C74 and Ru58–H71 formed"}, {"state": "the path's end", "is": "a minimum", "energy_eV": -3.08, "lengths_Å": {"C70–H71": 2.74, "H71–Ru53": 3.31, "C70–Ru53": 2.08}, "bonded_neighbours_Å": {"Ru53": "C70 2.08, Al65 2.51, 9 Ru at 2.63 to 2.77", "C70": "H73 1.10, H72 1.20, Ru53 2.08, Ru58 2.08, Ru57 2.19", "H71": "Ru58 1.86, Ru59 1.86, Ru54 1.94"}, "bader_charges_e": {"Ru53": -0.25, "C70": -0.56, "H71": -0.27, "sum over the atoms from the gas": 0.11}, "loewdin_charges_e": {"Ru53": 0.23, "C70": -0.7, "H71": -0.19, "mean of all atoms": 0.12}, "work_function_eV": 4.57, "dipole_e_Å": 0.33, "other_bonds_since_the_reactants": "Ru52–Al65, Ru53–Al65, Ru54–H71, Ru56–Al65, Ru56–C74, Ru57–C70, Ru57–H72, Ru58–C70 and 2 more formed, and Al65–C70 parted"}], "notes_on_the_results": {"doubts": ["By the path's end, Ru52–Al65, Ru53–Al65, Ru56–Al65, Ru57–C70 and Ru58–C70 formed, and Al65–C70 parted too. The energies include that.", "Another proposed path, which might be lower, came to nothing in DFT. It reacted in another way first."]}}], "rates": {"about": "Rates are by transition-state theory, from each named method's energies on r²SCAN+rVV10's structures, with a value for each temperature. The spread is the range of the methods' logarithms. rev-vdW-DF2 and optB88-vdW are close kin, so their agreement shows little. Gases are ideal, with their translation, rigid rotation, symmetry number and spin. Calculated vibrations are r²SCAN+rVV10's harmonic ones, of the whole molecule and of the surface's light atoms that it engages. A small imaginary one counts as real, and any under 50 cm⁻¹ is raised to that. Estimated vibrations come from a rule of ours, which turns a gas's rigid motions into soft vibrations and is fitted to calculated ones, so their prefactors are only typical ones. On 919 calculated states, most of them outside that fit, it misses the free energy's thermal part by 12% on average (about 13-fold in a rate at 280 °C), and by far more with bulky ligands, so it's shifted to match a like calculated state where there is one. Every site is taken to cover 0.2 nm², to match the calculated one, to ignore its neighbours and to trap each molecule that strikes it while it's empty. Desorption follows from that by detailed balance. “At once” marks a constant over kT/h, about 10¹³ s⁻¹, where this theory fails and no spread is given. A reaction's rate is how fast an unreacted site is converted for good, if that were its only reaction. A product can fall back until its by-product leaves, or until a further step uses it up, which is assumed to take a second. Only the time that a site spends unreacted is counted, so a rate can exceed that step's. A reaction with no barrier, whose product lies below the bound molecule, is taken straight from the gas, with no wait as that molecule, so its rate is an upper limit. An H atom that splits off an arriving molecule on a metal is assumed not to return. The rate includes the wait for a molecule, so it can't exceed the collisions, and methods that all reach that limit may still differ on the barrier. Tunnelling, other conformers and a weakly bound molecule's free gliding are left out, so the spread isn't the whole error. These are single steps on an ideal face, and not rates of growth.", "celsius": [150, 250, 350, 450], "gas_pressure_Pa": 10, "log10_collisions_with_a_site_per_second": [4.5, 4.4, 4.4, 4.4], "the_whole_molecule": {"vibrations": "calculated", "entropy_of_adsorption_J_per_mol_K_at_250_C_and_1_bar": -210, "desorption": {"log10_prefactor_per_second_at_250_C": 19.2, "arrhenius_activation_energy_eV_at_250_C": {"r²SCAN+rVV10": 2.25, "rev-vdW-DF2": 1.76, "optB88-vdW": 1.63}, "log10_rate_constant_per_second": {"r²SCAN+rVV10": [-7.6, -2.5, 1.0, 3.4], "rev-vdW-DF2": [-1.8, 2.2, 4.9, 6.8], "optB88-vdW": [-0.3, 3.5, 6.0, 7.8], "spread": [7.3, 6.0, 5.0, 4.4]}}, "log10_share_of_sites_taken_if_it_did_not_react": {"r²SCAN+rVV10": [0.0, 0.0, 0.0, 0.0], "rev-vdW-DF2": [0.0, 0.0, -0.6, -2.5], "optB88-vdW": [0.0, 0.0, -1.6, -3.4], "spread": [0.0, 0.0, 1.6, 3.4]}}, "reactions": [{"equation": "AlMe₃ → AlCH₃* + CH₃* + CH₃*, in which further bonds part too", "note": "No barrier was found on the path to its product, so its rate is an upper limit.", "vibrations": "calculated", "log10_chance_that_a_colliding_molecule_reacts_before_it_leaves": {"r²SCAN+rVV10": [0.0, 0.0, 0.0, 0.0], "rev-vdW-DF2": [0.0, 0.0, 0.0, 0.0], "optB88-vdW": [0.0, 0.0, 0.0, -0.2], "spread": [0.0, 0.0, 0.0, 0.2]}, "log10_rate_per_site_per_second_if_it_were_the_only_reaction": {"r²SCAN+rVV10": [4.5, 4.4, 4.4, 4.4], "rev-vdW-DF2": [4.5, 4.4, 4.4, 4.4], "optB88-vdW": [4.5, 4.4, 4.4, 4.2], "spread": [0.0, 0.0, 0.0, 0.2]}}, {"equation": "AlMe₃ → C₃H₈Al* + H*, by C–H scission", "vibrations": "calculated and estimated", "over_its_transition_state_from_the_bound_molecule": {"log10_prefactor_per_second_at_250_C": 13.8, "arrhenius_activation_energy_eV_at_250_C": {"r²SCAN+rVV10": 0.5, "rev-vdW-DF2": 0.44, "optB88-vdW": 0.5}, "log10_rate_constant_per_second": {"r²SCAN+rVV10": [7.8, 9.0, 9.8, 10.3], "rev-vdW-DF2": [8.6, 9.6, 10.2, 10.8], "optB88-vdW": [7.9, 9.0, 9.8, 10.4], "spread": [0.8, 0.6, 0.4, 0.5]}}, "log10_reverse_rate_constant_per_second": {"r²SCAN+rVV10": [-3.5, -0.3, 1.8, 3.4], "rev-vdW-DF2": [-3.5, -0.3, 1.8, 3.4], "optB88-vdW": [-2.4, 0.6, 2.6, 4.0], "spread": [1.1, 0.9, 0.8, 0.6]}, "log10_chance_that_a_colliding_molecule_reacts_before_it_leaves": {"r²SCAN+rVV10": [0.0, 0.0, 0.0, 0.0], "rev-vdW-DF2": [0.0, 0.0, 0.0, 0.0], "optB88-vdW": [0.0, 0.0, 0.0, 0.0], "spread": [0.0, 0.0, 0.0, 0.0]}, "log10_rate_per_site_per_second_if_it_were_the_only_reaction": {"r²SCAN+rVV10": [4.5, 4.4, 4.4, 4.4], "rev-vdW-DF2": [4.5, 4.4, 4.4, 4.4], "optB88-vdW": [4.5, 4.4, 4.4, 4.4], "spread": [0.0, 0.0, 0.0, 0.0]}}]}, "run_times": ["placing of the adsorbate's starts, by geometry alone: 4 s on 4 vCPUs (Intel Xeon).", "relaxations with a learned potential, and not DFT, 2 runs (77 atoms): 4 to 34 s each on one shared H100.", "anneals by molecular dynamics, and relaxations with a learned potential, and not DFT, 3 runs (77 atoms): 21 to 75 s each on one shared H100.", "search for poses with the learned potential PET-MAD-S 1.6.0 and D3 (77 atoms): 775 s on 16 vCPUs (AMD EPYC).", "r²SCAN+rVV10 relaxation, with the learned potential PET-MAD choosing the steps, 8 runs (64 to 77 atoms): 82 to 519 s each on 16 vCPUs (AMD EPYC, Intel Xeon).", "r²SCAN+rVV10 single point, with a search for lower electronic states, 11 runs (64 to 77 atoms): 472 to 1,507 s each on 16 vCPUs (AMD EPYC, Intel Xeon).", "r²SCAN+rVV10 relaxation of a molecule in the DFT code, with the learned potential PET-MAD choosing the steps (13 atoms): 24 s on 8 vCPUs (AMD EPYC).", "r²SCAN+rVV10 single point of a molecule in the DFT code, with a search for lower electronic states (13 atoms): 30 s on 8 vCPUs (AMD EPYC).", "search for the step's paths with the learned potential PET-MAD and D3(BJ), 2 runs (77 atoms): 1,193 to 1,978 s each on 32 vCPUs (AMD EPYC).", "r²SCAN+rVV10 search for saddles and their ends in the DFT code, with the learned potential PET-MAD choosing the steps, 2 runs (77 atoms): 2,822 to 5,839 s each on 32 vCPUs (AMD EPYC).", "rev-vdW-DF2 single point, with a search for lower electronic states, 4 runs (64 to 77 atoms): 245 to 566 s each on 16 vCPUs (AMD EPYC, Intel Xeon).", "optB88-vdW single point, with a search for lower electronic states, 4 runs (64 to 77 atoms): 218 to 368 s each on 16 vCPUs (AMD EPYC).", "RPBE single point, with a search for lower electronic states, 4 runs (64 to 77 atoms): 237 to 325 s each on 16 vCPUs (AMD EPYC, Intel Xeon).", "rev-vdW-DF2 single point of a molecule in the DFT code, with a search for lower electronic states (13 atoms): 16 s on 8 vCPUs (AMD EPYC).", "optB88-vdW single point of a molecule in the DFT code, with a search for lower electronic states (13 atoms): 21 s on 8 vCPUs (AMD EPYC).", "RPBE single point of a molecule in the DFT code, with a search for lower electronic states (13 atoms): 23 s on 8 vCPUs (Intel Xeon).", "rev-vdW-DF2 single points on 5 structures in the DFT code, with a search for lower electronic states (77 atoms): 3,416 s on 16 vCPUs (Intel Xeon).", "optB88-vdW single points on 5 structures in the DFT code, with a search for lower electronic states (77 atoms): 4,973 s on 16 vCPUs (Intel Xeon).", "RPBE single points on 5 structures in the DFT code, with a search for lower electronic states (77 atoms): 4,911 s on 16 vCPUs (Intel Xeon).", "r²SCAN+rVV10 force constants by finite differences in the DFT code, 6 runs (77 atoms): 949 to 4,265 s each on 16 vCPUs (AMD EPYC, Intel Xeon).", "r²SCAN+rVV10 force constants by finite differences in the DFT code (13 atoms): 351 s on 8 vCPUs (AMD EPYC)."]}